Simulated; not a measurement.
{"formula": "SrCu4Sn12", "space_group": "Im-3", "property": "electric field gradients and quadrupole couplings", "method": {"name": "r²SCAN", "program": "dft", "known_error": "In our tests on 74 crystals, 83 quadrupole couplings of various elements lay typically 10% from the measured ones, and within 25% four times in five, though small ones can be far off."}, "notes": ["The gradients are for atoms at rest. Vzz is the tensor's principal value of largest size. A coupling is the size of eQVzz/h, for the isotope's tabulated quadrupole moment Q (Stone, IAEA, INDC(NDS)-0833, 2021).", "Spin–orbit coupling is left out, which can move the gradients at and beside Sn. In our tests it moved some heavy elements' by next to nothing, and Bi's in Bi₂Se₃ by over half.", "The remaining notes are on the crystal's structure and ground state.", "r²SCAN puts grey tin, the reference for Sn, about 0.1 eV per atom too far below white tin, the metal (against the real difference in Mehl et al., arXiv:2010.07168). So a metal's formation energy can be about 0.1 eV too high for each Sn atom, as our fit to measured intermetallics also finds, with a wide scatter. That changes its energy above the hull only where elemental Sn is a competing phase."], "caution": "Some of these results are doubtful; see the notes after them.", "values": {"sites": {"Sr": {"Vzz_1e21_V_per_m2": 0.0}, "Cu": {"Vzz_1e21_V_per_m2": 0.6, "asymmetry": 0.0, "Vzz_axis": "along ⟨111⟩", "isotope": "63Cu", "quadrupole_coupling_size_MHz": 3.19, "highest_NQR_line_MHz": 1.6}, "Sn": {"Vzz_1e21_V_per_m2": 8.84, "asymmetry": 0.24}}}, "structure": {"cell": {"a": 9.37}, "sites": [["Sr", "2a", 0, 0, 0], ["Cu", "8c", 0.25, 0.25, 0.25], ["Sn", "24g", 0, 0.1638, 0.3442]], "relaxed_in": "r²SCAN", "starting_structure": "a calculated one from the Alexandria database"}, "ground_state": {"method": "r²SCAN", "program": "dft", "energy_above_hull_meV_per_atom": 86, "magnetic_order": "none"}, "notes_on_the_results": {"notes": ["At Cu, a coarser mesh of k-points changes the gradient by 8%.", "Among the atoms of Cu, Vzz lies along 4 different directions.", "By Löwdin's projections, Cu's d orbitals hold 9.69 electrons, and dxy + dx²−y² − (dxz + dyz)/2 − dz² is −0.03, with z along the axis of Vzz. These counts move charge from anions to cations, so they compare only between sites with like neighbours, and to about 0.03 electron. A positive imbalance makes Vzz more positive, but uneven p orbitals, which aren't counted, often outweigh it.", "At Sn, a coarser mesh of k-points may change the gradient by up to a quarter, or by 0.04 × 10²¹ V/m² where it is small."]}, "run_times": {"this_property": ["r²SCAN single point with electric field gradients (17 atoms, 8×8×8 k-mesh): 18 s on 16 vCPUs (Intel Xeon).", "r²SCAN single point with electric field gradients (17 atoms, 6×6×6 k-mesh): 35 s on 4 vCPUs (Intel Xeon).", "r²SCAN single point (17 atoms, 6×6×6 k-mesh): 48 s on 4 vCPUs (Intel Xeon).", "Together these used 10 vCPU-minutes."]}}